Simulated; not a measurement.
{"formula": "Ag2CuVTe4", "space_group": "P-42m", "property": "effective masses", "method": {"name": "r²SCAN+rVV10 without spin–orbit coupling or phonons, as the bare bands' conductivity masses, averaged over each edge's carriers at 300 K", "program": "The DFT code and BoltzTraP2 26.3.1"}, "notes": ["A carrier's mass is the harmonic mean over directions.", "The distance to the next band is the least at one k-point, among the states within 0.1 eV of the edge.", "Spin–orbit coupling on its heavy atoms can change the masses markedly.", "The remaining notes are on the crystal's structure and ground state.", "r²SCAN+rVV10 puts Cu's and Ag's filled d levels too high, so such a compound's gap is typically 0.6 to 1.1 eV too narrow, and can close."], "caution": "Some of these results are doubtful; see the notes after them.", "values": {"electron_mass_mₑ": 2.9, "electron_masses_by_direction_mₑ": {"in the ab plane": 3.8, "along c": 2.0}, "electron_density_of_states_mass_mₑ": 5.5, "effective_density_of_conduction_states_at_300_K_per_cm3": 3.2e+20, "conduction_bottom_at": "X", "distance_to_the_next_conduction_band_eV": 0.03, "hole_mass_mₑ": 0.56, "hole_masses_by_direction_mₑ": {"in the ab plane": 0.4, "along c": 3.3}, "hole_density_of_states_mass_mₑ": 0.8, "effective_density_of_valence_states_at_300_K_per_cm3": 1.8e+19, "valence_top_at": "A", "distance_to_the_next_valence_band_eV": 0.05}, "structure": {"cell": {"a": 6.275, "c": 5.911}, "sites": [["Ag", "2e", 0.5, 0, 0], ["Cu", "1b", 0.5, 0.5, 0.5], ["V", "1d", 0.5, 0.5, 0], ["Te", "4n", 0.2643, 0.2643, 0.2625]], "relaxed_in": "r²SCAN+rVV10", "starting_structure": "a calculated one, made by putting other elements into a structure from the Materials Project or the Crystallography Open Database and relaxing it with the learned potential PET-OMat"}, "ground_state": {"method": "r²SCAN+rVV10", "program": "dft", "energy_above_hull_meV_per_atom": 63, "magnetic_order": "none"}, "notes_on_the_results": {"notes": ["HSE06 puts the conduction bottom at R, so the electrons' masses may differ from these.", "The gap of these bands, 0.61 eV, is well under HSE06's with spin–orbit coupling, 1.03, so their edges may be other states than the real ones, or have other shapes.", "The remaining notes are on the crystal's structure and ground state.", "The crystal's relaxation began in space group Cmm2 with 8 atoms in the primitive cell, and ended within 0.03 Å of the higher symmetry of space group P-42m."], "on_the_method": {"known_error": "These bands' gap is far from HSE06's, which our tests don't cover, and a light band's mass can then be off by a factor of two or more."}}, "run_times": {"this_property": ["r²SCAN+rVV10 single point with band energies (8 atoms, 96 k-points, bands at 54 k-points): 27 s on 4 vCPUs (AMD EPYC).", "r²SCAN+rVV10 single point with band energies, 5 runs (8 atoms, 96 k-points): from 16 s (bands at 250 k-points) to 24 s (bands at 320 k-points) on 16 vCPUs (AMD EPYC), summing to 97 s.", "BoltzTraP2, band interpolation and Boltzmann transport (8 atoms, 8 bands, 683 irreducible k-points): 27 s on 4 vCPUs (AMD EPYC).", "Together these used 29 vCPU-minutes."]}}